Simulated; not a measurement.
{"formula": "MnIn3O6", "space_group": "R-3", "property": "Bader charges", "method": {"name": "r²SCAN+U (U = 1.7 eV on Mn), with Bader's analysis of the density", "program": "our DFT code", "known_error": "In our tests on over 100 crystals, our DFT code's and VASP's mean charges of an element differed by 0.01 e in the median, and by about 0.3 e at most, in perchlorates, where our DFT code's match a calculation with all the electrons."}, "notes": ["Sites are numbered by element in the order of the structure's list, and are given only where an element's atoms differ by 0.05 e or more.", "A Bader charge is not an oxidation state: in a salt it's usually smaller, and in an alloy it also counts how the atoms share the space.", "Our own script averages the atoms' charges, and gives any maximum of the density on a bond between two like atoms of a non-metal or metalloid to those atoms.", "The remaining notes are on the crystal's structure and ground state.", "In our tests on oxides of divalent Mn or Ni, the gap in r²SCAN with a U was mostly too narrow, by up to 1.8 eV.", "r²SCAN+U can choose the wrong magnetic order, or give one to a crystal that really has none."], "structure": {"cell": {"a": 9.092, "c": 10.446}, "sites": [["Mn", "3a", 0, 0, 0], ["Mn", "3b", 0, 0, 0.5], ["In", "18f", 0.0428, 0.268, 0.2053], ["O", "18f", 0.0232, 0.221, 0.4025], ["O", "18f", 0.0311, 0.1801, 0.886]], "relaxed_in": "r²SCAN+U (U = 1.7 eV on Mn)", "starting_structure": "a calculated one from the Alexandria database"}, "values": {"mean_charges_e": {"Mn": 1.78, "In": 1.96, "O": -1.28}, "charges_of_unlike_sites_e": {"Mn1": 2.0, "Mn2": 1.57, "O1": -1.31, "O2": -1.24}, "mean_basin_volumes_Å3": {"Mn": 8.3, "In": 12.3, "O": 13.2}}, "ground_state": {"method": "r²SCAN+U", "program": "our DFT code", "energy_above_hull_meV_per_atom": 48, "magnetic_order": "ferromagnetic"}, "run_times": {"this_property": ["Our DFT code, r²SCAN+U single point with Bader charges (20 atoms, 160 k-points, spin-polarised): 26 s on 16 vCPUs (AMD EPYC)."]}}